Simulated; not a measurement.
{"formula": "Sr3SbP", "space_group": "Pnma", "property": "surface energy and band edges", "of": {"face": "(1 0 0)", "termination": "2 Sr, with Sb at 1.01 Å beneath it as cut"}, "method": {"name": "r²SCAN+rVV10 on a slab, with HSE06 for the band edges that are marked so", "program": "dft", "known_error": "In our tests on ten faces, ionisation energies were on average 0.4 eV off in HSE06 and 0.8 in r²SCAN, and up to 1.1 and 1.7 too low (MgO), and seven faces' affinities 0.3 and 0.4 eV off on average, and up to 0.9 and 1.2; the surface energy is untested."}, "notes": ["The band edges are the crystal's own, and leave out the face's states in the gap.", "The cut breaks 6.9 Sr–Sb (3.31 to 3.65 Å) and 4.6 Sr–P (3.01 Å) bonds per nm², for the two new faces together.", "The slab is bare and stoichiometric. A learned potential (PET-OMat) chose its cut and starting positions, from which r²SCAN+rVV10 relaxed it, with its middle held. A reconstruction may have been missed.", "The values leave out spin–orbit coupling.", "The remaining notes are on the crystal's structure and ground state.", "The gap in r²SCAN+rVV10 is typically 20 to 30% too narrow, by our tests."], "caution": "Some of these results are doubtful; see the notes after them.", "structure": {"cell": {"a": 8.293, "b": 11.159, "c": 7.808}, "sites": [["Sr", "4c", 0.0502, 0.25, 0.117], ["Sr", "8d", 0.1942, 0.0588, 0.6906], ["Sb", "4c", 0.428, 0.25, 0.9783], ["P", "4a", 0, 0, 0]], "relaxed_in": "r²SCAN+rVV10", "starting_structure": "a guess, made by putting other elements into another crystal's structure, and relaxing or resizing it with learned potentials", "slab": {"atoms": 60, "thickness_A": 24.9, "surface_cell": {"a": 7.81, "b": 11.16, "gamma": 90.0}}}, "values": {"surface_energy_J_per_m2": 0.68, "ionisation_energy_eV": 2.52, "electron_affinity_eV": 1.09, "ionisation_energy_hse06_eV": 2.63, "electron_affinity_hse06_eV": 0.99, "gap_at_face_eV": 1.03, "empty_surface_states_below_conduction_bottom_eV": 0.4, "tensile_surface_stress_averaged_over_directions_N_per_m": 0.0, "outer_atoms_move_out_from_slab_middle_A": {"Sr": -0.49}}, "ground_state": {"method": "r²SCAN+rVV10", "program": "dft", "energy_above_hull_meV_per_atom": 0, "magnetic_order": "none"}, "notes_on_the_results": {"notes": ["The lowest of the face's empty states lies only 1.49 eV under the vacuum level, and so may reach well outside the face.", "The remaining notes are on the crystal's structure and ground state.", "Learned potentials relaxed some other structures of this formula and put them higher, and DFT didn't calculate them, so one may still be lower."]}, "run_times": {"this_property": ["The learned potential PET-OMat, first guess at the structure, which DFT may not use (20 atoms): 8 s on 4 vCPUs (AMD EPYC).", "The learned potential PET-OMat, screening and relaxations of candidate slabs, 3 runs (at most 128 atoms): from 40 s (1 face) to 8.0 min (14 faces) on 16 vCPUs (AMD EPYC), summing to 10 min.", "r²SCAN+rVV10 relaxation in a fixed cell, 6 runs (cell with vacuum): from 23 s (20 atoms, 6 k-points, 5 steps) to 53 s (60 atoms, 6 k-points, 6 steps) on 16 vCPUs, summing to 4.0 min.", "r²SCAN+rVV10 single point, 12 runs: from 16 s (20 atoms, 4×4×4 k-mesh) to 75 s (40 atoms, 49 k-points, cell with vacuum) on 16 vCPUs, summing to 6.2 min.", "r²SCAN+rVV10 single point, 4 runs (20 atoms): from 21 s (18 k-points) to 43 s (3×3×3 k-mesh) on 4 vCPUs, summing to 1.9 min.", "r²SCAN+rVV10 single point with band energies, 3 runs (cell with vacuum): from 69 s (40 atoms, 16 k-points, bands at 16 k-points) to 1.8 min (60 atoms, 6 k-points, bands at 14 k-points) on 16 vCPUs (AMD EPYC), summing to 4.5 min.", "r²SCAN+rVV10 single point with band energies, 2 runs (20 atoms, bands at 1 k-point): 18 s (18 k-points) and 22 s (24 k-points) on 4 vCPUs (Intel Xeon).", "HSE06 single point with band energies (20 atoms, 3×3×3 k-mesh, bands at 2 k-points): 34 s on 32 vCPUs (Intel Xeon).", "HSE06 single point, 3 runs (cell with vacuum): from 54 s (20 atoms, 6 k-points) to 84 s (40 atoms, 4 k-points) on 16 vCPUs (AMD EPYC), summing to 3.7 min.", "Together these used 8.1 vCPU-hours.", "These runs were for 4 cuts of its faces together."]}}